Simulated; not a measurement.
{"formula": "Sc3ZrFe8", "space_group": "R3m", "property": "plasma frequency and Fermi velocity", "method": {"name": "r²SCAN", "program": "The DFT code and BoltzTraP2 26.3.1", "known_error": "In our tests on 28 metals, its plasma frequencies missed the measured ones by 13% in the median and were mostly too high, most of all in the magnets Fe and FeSn, at 1.7 and 2.6 times the measured."}, "notes": ["BoltzTraP2 interpolated the bands from 132 irreducible k-points. The sums over the Fermi surface are at 300 K, without spin–orbit coupling. The plasma frequency is Drude's, unscreened. All electrons are taken to have one mean free path λ, which isn't calculated. Correlations that make electrons heavier are left out.", "These are the figures of the magnetic order that is given, and can change much with that order.", "The remaining notes are on the crystal's structure and ground state.", "r²SCAN can give a metal moments that are too large, or that the real one lacks, and can choose the wrong order."], "values": {"plasma_frequency_eV": 3.08, "rms_fermi_velocity_1e5_m_per_s": 4.42, "resistivity_times_mean_free_path_1e-16_ohm_m2": 24.7, "lowest_plasma_frequency_eV": 2.97, "highest_plasma_frequency_eV": 3.13, "resistivity_times_mean_free_path_along_best_axis_1e-16_ohm_m2": 24.3, "resistivity_times_mean_free_path_along_worst_axis_1e-16_ohm_m2": 25.8, "spin_polarisation_of_current_percent": 59}, "structure": {"cell": {"a": 4.989, "c": 24.437}, "sites": [["Sc", "3a", 0, 0, 0], ["Sc", "3a", 0, 0, 0.1241], ["Sc", "3a", 0, 0, 0.4981], ["Zr", "3a", 0, 0, 0.6239], ["Fe", "3a", 0, 0, 0.3116], ["Fe", "3a", 0, 0, 0.8115], ["Fe", "9b", 0.1663, 0.8337, 0.8948], ["Fe", "9b", 0.1665, 0.8335, 0.3947]], "relaxed_in": "r²SCAN", "starting_structure": "a calculated one from the Alexandria database"}, "ground_state": {"method": "r²SCAN", "program": "dft", "energy_above_hull_meV_per_atom": 0, "magnetic_order": "ferrimagnetic"}, "notes_on_the_results": {"notes": ["The plasma frequency is 3.13 eV in the ab plane and 2.97 along c, with a root mean square of 3.08.", "The resistivity times λ is 24.3 × 10⁻¹⁶ Ω m² in the ab plane and 25.8 along c, with a harmonic mean of 24.7.", "The mean plasma frequency is 2.75 eV for the majority spin and 1.39 eV for the minority spin, which add in squares. In these sums the two spins have 0.17 and 0.10 states per eV and atom, with root-mean-square velocities of 4.97 and 3.27 × 10⁵ m/s. With one relaxation time, the current's spin polarisation is 59%, in favour of the majority spin."]}, "run_times": {"this_property": ["r²SCAN single point with band energies, 3 runs (12 atoms, 500 k-points, spin-polarised): from 23 s (bands at 58 k-points) to 77 s (bands at 320 k-points) on 16 vCPUs (AMD EPYC), summing to 2.4 min.", "BoltzTraP2, band interpolation and Boltzmann transport, 2 runs (12 atoms, 18 bands): 8 s (58 irreducible k-points) and 8 s (132 irreducible k-points) on 4 vCPUs (AMD EPYC).", "Together these used 39 vCPU-minutes."]}}